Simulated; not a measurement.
{"formula": "SrMg8Ir4", "space_group": "I4/mmm", "property": "relaxed structure and formation energy", "method": {"name": "r²SCAN", "program": "dft", "known_error": "On alloys and other crystals with few anions or none in our tests, it missed measured formation enthalpies by 0.05 eV per atom and volumes by 1.5% on average. Its competing phases and elements may have used any of our builds. Put on one zero, their energies agreed within 0.13 meV per atom in nine of ten, but about one magnetic run in fifty ended in another state."}, "notes": ["A learned potential took the relaxation's first steps, and DFT finished it. No distortion of lower symmetry was looked for, except any that an order of spins or orbitals brings, so the crystal may be unstable against one.", "The values with spin–orbit coupling rest on a further run, with no atom moved and the spins started along c. All the others leave it out.", "The hull is built from a list of measured and predicted phases of these elements, in the same method. Most of those were relaxed by a learned potential and then loosely by DFT, which in a few left the potential's cell as it was.", "In our tests the cohesive energies of 22 transition metals missed by 0.4 eV per atom on average, and a compound carries its elements' errors in proportion.", "The states at the Fermi level are averaged over about 0.1 eV.", "A label such as Mg1 counts that element's sites, in the structure's order.", "The formation energy is relative to fcc Sr (ferromagnetic in r²SCAN, unlike the real metal; the moments lower that metal by about 8 meV per Sr atom), hcp Mg and fcc Ir.", "Our list of phases has no other structure of this formula, so none was compared."], "caution": "Some of these results are doubtful; see the notes after them.", "values": {"formation_energy_eV_per_atom": -0.32, "energy_above_hull_meV_per_atom": 36, "cohesive_energy_eV_per_atom": 3.7, "band_gap_eV": 0.0, "states_at_fermi_level_per_eV_per_atom": 0.53, "unenhanced_sommerfeld_coefficient_mJ_per_K2_per_mol_of_atoms": 1.26, "density_g_per_cm3": 7.2, "volume_Å3_per_atom": 18.65, "magnetic_order": "antiferromagnetic", "kind_of_order_is_decided_in_this_method": false, "net_moment_μB_per_formula_unit": 0.0, "formation_energy_with_spin_orbit_eV_per_atom": -0.321, "band_gap_with_spin_orbit_eV": 0.0, "states_at_fermi_level_with_spin_orbit_per_eV_per_atom": 0.54, "dimensions_of_bonding": 3, "is_polar": false, "nearest_neighbours_Å": {"Mg–Ir": 2.72, "Sr–Mg": 3.07}, "neighbours": {"Sr": "12 Mg (4 at 3.07 and 8 at 3.53 Å) and 8 Ir at 3.56 Å", "Mg1": "4 Ir at 2.82 Å, 9 Mg (5 at 2.95 to 3.11 and 4 at 3.59 Å) and 1 Sr at 3.07 Å", "Mg2": "4 Ir at 2.72 Å, 6 Mg (2 at 2.95 and 4 at 2.99 Å) and 2 Sr at 3.53 Å [distorted icosahedron]", "Ir": "8 Mg (4 at 2.72 and 4 at 2.82 Å), 2 Ir at 2.83 Å and 2 Sr at 3.56 Å [icosahedron]"}, "lowest_mixture_of_other_formulas": [{"formula": "Mg3Ir", "space_group": "P6_3cm", "share_of_atoms": 0.769, "formation_energy_eV_per_atom": -0.35, "structure_is_from": "the Materials Project"}, {"formula": "SrIr", "space_group": "P6_3/mmc", "share_of_atoms": 0.154, "formation_energy_eV_per_atom": -0.361, "structure_is_by_analogy": true}, {"formula": "MgIr", "space_group": "Cmce", "share_of_atoms": 0.077, "formation_energy_eV_per_atom": -0.401, "structure_is_from": "the Materials Project"}], "energy_above_that_mixture_meV_per_atom": 36}, "structure": {"cell": {"a": 9.252, "c": 5.665}, "sites": [["Sr", "2a", 0, 0, 0], ["Mg", "8i", 0.3319, 0, 0], ["Mg", "8j", 0.2715, 0.5, 0], ["Ir", "8f", 0.25, 0.25, 0.25]], "relaxed_in": "r²SCAN", "before_relaxation": {"source": "a calculated one from the Alexandria database", "space_group": "I4/mmm", "cell": {"a": 9.284, "c": 5.751}, "sites": [["Sr", "2a", 0, 0, 0], ["Mg", "8i", 0.3307, 0, 0], ["Mg", "8j", 0.2724, 0.5, 0], ["Ir", "8f", 0.25, 0.25, 0.25]]}}, "notes_on_the_results": {"notes": ["The magnetic order is undecided, since the lowest states are too close to rank with confidence. Only some starts reach its moments, and DFT often gives such a metal moments that the real one lacks, so this one's may not be real.", "Spin–orbit coupling takes its largest spin moment from 0.20 to 0.10 μB."]}, "run_times": {"relaxation_and_ground_state": ["The learned potential PET-MAD, first guess at the structure, which DFT may not use (13 atoms): 13 s on 4 vCPUs (Intel Xeon).", "r²SCAN single point, 6 runs (13 atoms): from 11 s (160 k-points, light settings) to 22 s (192 k-points, spin-polarised, light settings) on 4 vCPUs (AMD EPYC), summing to 1.8 min.", "r²SCAN single point, 9 runs (spin-polarised): from 11 s (13 atoms, 160 k-points, light settings) to 44 s (26 atoms, 96 k-points, light settings) on 16 vCPUs (AMD EPYC), summing to 2.8 min.", "r²SCAN relaxation, 3 runs (13 atoms): from 9 s (160 k-points, 5 steps) to 35 s (360 k-points, spin-polarised, 6 steps) on 16 vCPUs (AMD EPYC), summing to 71 s.", "r²SCAN single point with band energies (13 atoms, 360 k-points, bands at 160 k-points, spin-polarised): 37 s on 16 vCPUs (AMD EPYC).", "r²SCAN single point with density of states (13 atoms, 5×5×5 k-mesh, 10×10×10 k-mesh for the density of states, spin-polarised): 18 s on 16 vCPUs (AMD EPYC).", "r²SCAN+SOC single point with density of states (13 atoms, 5×5×5 k-mesh, 10×10×10 k-mesh for the density of states): 52 s on 16 vCPUs (AMD EPYC).", "Together these used 1.7 vCPU-hours."]}}